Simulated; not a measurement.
{"material": "rutile TiO₂ with 1 Zn for Ti and 1 W for Ti in 8 formula units, in the lowest arrangement found, stress-free", "wanted": "its energy against competing phases", "series": ["rutile TiO₂ with 1 Zn for Ti in 8 formula units, made neutral, in the lowest arrangement found, stress-free: what makes it neutral changes", "rutile TiO₂ with 1 M for Ti and 1 W for Ti in 8 formula units, in the lowest arrangement found, stress-free: M changes", "rutile TiO₂ with n times 1 Zn for Ti and 1 W for Ti, in the lowest arrangement found, stress-free: the share changes"], "method": "Plane-wave PAW DFT in VASP 6.6.1 (a patched build, r10), at 0 K and without spin, in a neutral periodic cell, Ti₆ZnWO₁₆. It has a cutoff of 600 eV, mostly the GW potentials, a correction for Pulay stress, and 16 k-points, moved a quarter of a step off Γ. The learned potential PET-MAD relaxed all 4 distinct arrangements of the added and missing atoms. It then searched for distortions from 37 shaken starts, and PBEsol relaxed its lowest 3 minima and went on from the lowest. Each functional relaxed the atoms and the lattice itself, and went on downhill wherever a vibration at Γ was unstable, alone or with a strain, whose stiffness was taken from the learned potential. So only distortions with this cell's period were tried. Each other phase has its own search and relaxations, in a cell and on a k-mesh of its own. The α-PbO₂-type cell had no test of its vibrations in DFT. HSE06's energies are for the r²SCAN+rVV10 structures, as PBEsol's on a fine k-mesh plus the hybrid's change from it on a coarse one.", "definitions": "A formula unit is that of the undoped host, TiO₂, with its share of any added or missing atoms. Energies have no zero-point or thermal part, and no surfaces. A cell's framework is the bonds of the cations on Ti's sites, up to 1.3 times each one's mean length. The cell counts as its phase while it keeps most of the ideal framework's bonds, gains few others, and keeps roughly its shape, so it may be tilted, distorted, or rebuilt around a dopant. Coordinations are Hoppe's effective ones.", "known_errors": ["Against measurements, where the first method is judged by marks that were set beforehand.", "The enthalpy from undoped rutile to anatase, brookite and α-PbO₂-type TiO₂, in r²SCAN+rVV10, PBEsol, the LDA and HSE06: 3 changes are off by 169%, 287%, 240% and 305% of their mean size (mark 50%); the sign is right in 0, 0, 0 and 0 of 3 (mark 100%). That misses.", "Every method here puts undoped anatase, brookite and α-PbO₂-type TiO₂ below rutile, though all three are measured to lie above it.", "In four cases, finer k-meshes moved these energies by up to 1.5 meV per formula unit (6% of that difference), and HSE06's by up to 4 meV (1% of that one).", "A doped cell is one arrangement, and not an average over them. So the arrangement, and the cell's shape, can decide the sign of a change, and of a trend with the share.", "The learned potential slightly favours polar forms. Of the first 135 cells that were searched again from another seed, two ended lower, by 1 and 4 meV per formula unit. "], "the anatase phase's energy over the rutile one's, in meV per formula unit": {"r²SCAN+rVV10": -1.1, "PBEsol": -55.1, "LDA": -27.8, "HSE06": -92.5, "methods_agree_on_the_sign": "too close to tell"}, "the α-PbO₂-type phase's energy over the rutile one's, in meV per formula unit": {"r²SCAN+rVV10": -31.3, "PBEsol": -22.7, "LDA": -30.4, "HSE06": -13.5, "methods_agree_on_the_sign": "yes"}, "changes": {"from": "rutile TiO₂, stress-free", "the anatase phase's energy over the rutile one's, in meV per formula unit": {"r²SCAN+rVV10": 3.2, "PBEsol": 7.7, "LDA": 6.8, "HSE06": -1.2, "methods_agree_on_the_sign": "too close to tell"}, "the α-PbO₂-type phase's energy over the rutile one's, in meV per formula unit": {"r²SCAN+rVV10": -4.7, "PBEsol": -0.3, "LDA": -1.9, "HSE06": -7.3, "methods_agree_on_the_sign": "too close to tell"}}, "each_phase_in_r²SCAN+rVV10": {"rutile": {"space_group": "Cm", "a_b_c_A": [4.614, 4.614, 2.977], "volume_per_formula_unit_A3": 31.68, "mean_bond_A_and_coordination": {"Ti": [1.943, 5.6], "W": [1.902, 5.7], "Zn": [2.063, 5.8]}, "framework's_bonds": {"ideal": 48, "lost": 0, "new": 0}, "largest_shift_from_an_ideal_site_A": 0.17, "HSE06_gap_eV": 3.49}, "anatase": {"space_group": "P-42m", "a_b_c_A": [3.78, 3.78, 9.697], "volume_per_formula_unit_A3": 34.64, "mean_bond_A_and_coordination": {"Ti": [1.945, 5.9], "Zn": [2.048, 5.9], "W": [1.906, 5.8]}, "framework's_bonds": {"ideal": 48, "lost": 0, "new": 0}, "largest_shift_from_an_ideal_site_A": 0.1, "HSE06_gap_eV": 3.7}, "α-PbO₂-type": {"space_group": "C2", "a_b_c_A": [4.557, 5.556, 4.913], "volume_per_formula_unit_A3": 31.1, "mean_bond_A_and_coordination": {"Zn": [2.057, 5.5], "Ti": [1.937, 5.4], "W": [1.9, 5.7]}, "framework's_bonds": {"ideal": 48, "lost": 0, "new": 0}, "largest_shift_from_an_ideal_site_A": 0.15, "HSE06_gap_eV": 3.89}}, "run_times": ["a search with the learned potential PET-MAD, 3 runs (24 atoms): 94 to 155 s each on 16 vCPUs (AMD EPYC).", "PBEsol relaxation in VASP, 10 runs (24 atoms): 80 to 555 s each on 16 vCPUs (AMD EPYC, Intel Xeon).", "PBEsol forces on displaced atoms in VASP, 13 runs (24 atoms): 927 to 1,337 s each on 16 vCPUs (AMD EPYC).", "r²SCAN+rVV10 relaxation in VASP, 4 runs (24 atoms): 407 to 1,797 s each on 16 vCPUs (AMD EPYC).", "PBEsol permittivity and Born charges by perturbation theory in VASP, 3 runs (24 atoms): 869 to 2,608 s each on 16 vCPUs (AMD EPYC).", "r²SCAN+rVV10 forces on displaced atoms in VASP, 7 runs (24 atoms): 627 to 1,205 s each on 16 vCPUs (AMD EPYC, Intel Xeon).", "r²SCAN+rVV10 forces on a crystal that slides across the grid in VASP, 2 runs (24 atoms): 455 to 541 s each on 16 vCPUs (Intel Xeon).", "r²SCAN+rVV10 relaxation under constant forces in VASP, 5 runs (24 atoms): 1,014 to 1,899 s each on 16 vCPUs (AMD EPYC).", "r²SCAN+rVV10 levels on a fine mesh in VASP (24 atoms): 753 s on 16 vCPUs (AMD EPYC).", "PBEsol relaxation under constant forces in VASP, 2 runs (24 atoms): 779 to 802 s each on 16 vCPUs (AMD EPYC).", "PBEsol levels on a fine mesh in VASP, 4 runs (24 atoms): 339 to 513 s each on 16 vCPUs (AMD EPYC).", "LDA relaxation in VASP, 3 runs (24 atoms): 98 to 580 s each on 16 vCPUs (AMD EPYC).", "LDA forces on displaced atoms in VASP, 5 runs (24 atoms): 179 to 582 s each on 16 vCPUs (AMD EPYC).", "LDA permittivity and Born charges by perturbation theory in VASP (24 atoms): 2,979 s on 16 vCPUs (AMD EPYC).", "LDA relaxation under constant forces in VASP, 2 runs (24 atoms): 574 to 685 s each on 16 vCPUs (AMD EPYC).", "LDA levels on a fine mesh in VASP (24 atoms): 274 s on 16 vCPUs (AMD EPYC).", "HSE06 single point in VASP, 3 runs (24 atoms): 910 to 3,614 s each on 32 vCPUs (AMD EPYC, Intel Xeon).", "dielectric-dependent hybrid single point in VASP (24 atoms): 762 s on 32 vCPUs (AMD EPYC).", "a search with the learned potential PET-MAD (24 atoms): 90 s on 32 vCPUs (Intel Xeon)."]}